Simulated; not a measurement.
{"formula": "CdC2O2N2H6I2", "space_group": "P-1", "property": "lattice thermal conductivity", "of": {"temperature_K": 600}, "method": {"name": "the phonons' Boltzmann equation by relaxation times, with three-phonon and isotope scattering, and wave-like tunnelling between branches, on forces from r²SCAN+rVV10", "program": "The DFT code and phono3py 4.13, with our own scripts for the force constants", "known_error": "In our tests near 300 K, some in PBEsol, crystals that were too anharmonic for this method or had imaginary modes came out at 0.3 to 4 times the measured value."}, "notes": ["The crystal is taken as perfectly ordered, and any mixing of its elements on one kind of site, as in a solid solution, would usually lower the conductivity, and greatly if their masses differ widely.", "Hydrogen's zero-point motion is large, and its effect on the force constants is left out.", "Wavevectors q are in the reciprocal axes of the conventional cell.", "The values leave out spin–orbit coupling.", "The remaining notes are on the crystal's structure and ground state.", "The gap in r²SCAN+rVV10 is typically 20 to 30% too narrow, by our tests."], "caution": "Some of these results are doubtful; see the notes after them.", "values": {"conductivity_W_per_m_K": null}, "structure": {"cell": {"a": 4.169, "b": 7.424, "c": 8.236, "alpha": 115.99, "beta": 95.72, "gamma": 95.55}, "sites": [["Cd", "1a", 0, 0, 0], ["C", "2i", 0.1669, 0.8, 0.2707], ["O", "2i", 0.0273, 0.9349, 0.2556], ["N", "2i", 0.2216, 0.7854, 0.4244], ["H", "2i", 0.1427, 0.8819, 0.5408], ["H", "2i", 0.2556, 0.6856, 0.1536], ["H", "2i", 0.3272, 0.6688, 0.4252], ["I", "2i", 0.4227, 0.6902, 0.816]], "relaxed_in": "r²SCAN+rVV10", "starting_structure": "a calculated one from the Materials Project"}, "ground_state": {"method": "r²SCAN+rVV10", "program": "dft", "energy_above_hull_meV_per_atom": 87, "magnetic_order": "none"}, "notes_on_the_results": {"notes": ["The conductivity isn't settled, since the fitted force constants give imaginary phonons, among them one of 7i cm⁻¹ at q = (0, 1/2, 0) (in the Brillouin zone of P-1), with 58% of its kinetic energy on I and 30% on Cd, which may be the fit's error or a real instability.", "With the imaginary modes simply left out, phono3py gives 0.84 W/(m K) at 600 K, as a mean over directions, with principal values from 0.34 to 1.4. That is by relaxation times and tunnelling, and without four-phonon scattering. It may be far off, and counts as no value. In our test in DFT, five real crystals with modes of up to 110i cm⁻¹ came out at 0.3 to 1.9 times their measured conductivities.", "Its harmonic spectrum, by frozen waves, leaves it unsettled whether any mode is imaginary. The lowest came out at 4i cm⁻¹ at q = (0, 1/3, −2/3)."]}, "run_times": {"this_property": ["Drawing of randomly displaced supercells: 2 s on 4 vCPUs (AMD EPYC).", "r²SCAN+rVV10 single point, 140 runs: from 5 s (60 atoms, 4 k-points) to 18 s (75 atoms, 9 k-points) on 16 vCPUs, summing to 20 min.", "r²SCAN+rVV10 single point, 6 runs (45 atoms, 4 k-points): 10 to 14 s each on 4 vCPUs (AMD EPYC), summing to 73 s.", "r²SCAN DFPT permittivity and Born charges with their ground state (15 atoms, 48 k-points, 108-point k-mesh for the density and further k-points of its own for the field's response): 70 s on 4 vCPUs (Intel Xeon 6975P-C).", "phono3py, harmonic phonons, after a fit of force constants to given forces (15 atoms, 539 q-points): 5.5 min on 16 vCPUs (AMD EPYC).", "phono3py, phonon Boltzmann transport by relaxation times with three-phonon scattering, after a fit of force constants to given forces (15 atoms, 539 q-points): 8.1 min on 16 vCPUs (AMD EPYC).", "Together these used 9.2 vCPU-hours."]}}